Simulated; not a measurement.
{"formula": "Sc3RuPt2Ga3", "space_group": "P-62m", "property": "electron–phonon coupling and superconductivity", "method": {"name": "Harmonic phonons and their coupling to the electrons by linear response in r²SCAN, without spin–orbit coupling, and then the isotropic Eliashberg equations, with an assumed μ* of 0.13, the conventional value (arXiv:cond-mat/9604124), which we take at the phonons' root mean square energy", "program": "dft", "known_error": "In our tests on 39 superconductors it gave 0.3 to 5.5 times the measured transition temperature, and typically 1.3 times, on 20 its λ was typically 1.5 times the value inferred from experiment, and a few metals that hardly superconduct, or don't, got transitions of up to 12 K."}, "notes": ["The mesh of phonons stands for a supercell 13 Å wide. The electrons' smearing of 0.4 eV, with which the phonons were calculated, can hide a weak charge-density wave. For the sums over the Fermi surface, the phonons and their coupling were interpolated onto a much denser mesh.", "Spin–orbit coupling is left out, which may matter with Pt.", "Our own script gets the gap at 0 K, which is Δ and not 2Δ, from the isotropic transition by Mitrović's fit, the coherence length from that gap, and the penetration depth from λ and the plasma energy, as means over directions for a crystal without defects."], "structure": {"cell": {"a": 7.319, "c": 3.274}, "sites": [["Sc", "3f", 0.388, 0, 0], ["Ru", "1a", 0, 0, 0], ["Pt", "2d", "1/3", "2/3", 0.5], ["Ga", "3g", 0.7254, 0, 0.5]], "relaxed_in": "r²SCAN", "starting_structure": "a calculated one from the Open Quantum Materials Database"}, "values": {"electron_phonon_coupling_lambda": 0.49, "lambda_by_the_element_that_moves": {"Sc": 0.13, "Ru": 0.06, "Pt": 0.15, "Ga": 0.15}, "three_lowest_branches_share_of_lambda_percent": 24, "most_strongly_coupled_share_of_the_zone_that_gives_half_of_lambda_percent": 39, "superconducting_temperature_K": 0.94, "superconducting_temperature_at_other_mu_star_K": {"0.10": 1.7, "0.16": 0.47}, "superconducting_temperature_anisotropic_K": 1.2, "superconducting_temperature_by_mcmillans_formula_K": 1.1, "superconducting_temperature_by_allen_and_dynes_formula_K": 1.1, "superconducting_gap_meV": 0.14, "gap_spread_percent": 40, "london_penetration_depth_nm": 76, "coherence_length_nm": 340, "sommerfeld_coefficient_with_phonon_enhancement_mJ_per_K2_per_mol_of_formula_units": 17, "states_of_both_spins_at_fermi_level_per_eV_per_atom": 0.55, "plasma_energy_eV": 3.2, "root_mean_square_fermi_speed_1e6_m_per_s": 0.34, "coupling_weighted_logarithmic_mean_phonon_energy_meV": 14, "coupling_weighted_root_mean_square_phonon_energy_meV": 18, "lambda_times_mean_square_phonon_energy_meV2": 160, "phonon_energy_below_which_half_of_lambda_lies_meV": 14, "highest_phonon_energy_meV": 34}, "ground_state": {"method": "r²SCAN", "program": "dft", "energy_above_hull_meV_per_atom": 0, "magnetic_order": "none"}, "notes_on_the_results": {"notes": ["The anisotropic transition temperature is from equations that let the gap vary over the Fermi surface, and follow the density of states away from the Fermi level. At a quarter of that temperature, the middle 90% of the states at the Fermi level have gaps of 0.13 to 0.20 meV, a spread of 40% of their mean.", "With an eighth of the points on the mesh for the Fermi surface, λ comes out 1% higher, and the transition within 0.1 K. The density of states on the mesh for the Fermi surface is 4% below the converged one, so λ is probably about as much too low. The figure that is given for the states at the Fermi level is the converged one, and not the mesh's. The phonons' own mesh wasn't refined."]}, "run_times": {"this_property": ["r²SCAN single point, 2 runs (9 atoms): 13 s (112 k-points) and 37 s (735 k-points) on 4 vCPUs (Intel Xeon).", "r²SCAN relaxation (9 atoms, 275 k-points, 3 steps): 23 s on 4 vCPUs (Intel Xeon).", "r²SCAN DFPT electron–phonon coupling with its ground state, Boltzmann resistivity and Eliashberg equations (9 atoms, 432 k-points, 16-point q-mesh, 5,488-point fine k- and q-mesh): 12 min on 60 vCPUs (Intel Xeon).", "Together these used 12 vCPU-hours."]}}